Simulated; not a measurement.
{"formula": "Cs2SnSe4", "space_group": "C2/m", "property": "electric field gradients and quadrupole couplings", "method": {"name": "r²SCAN+rVV10", "program": "dft", "known_error": "In our tests on 74 crystals, 83 quadrupole couplings of various elements lay typically 10% from the measured ones, and within 25% four times in five, though small ones can be far off."}, "notes": ["The gradients are for atoms at rest. Vzz is the tensor's principal value of largest size. A coupling is the size of eQVzz/h, for the isotope's tabulated quadrupole moment Q (Stone, IAEA, INDC(NDS)-0833, 2021). A site's number counts its element's sites in the structure's order.", "Spin–orbit coupling is left out, which can move the gradients at and beside Sn. In our tests it moved some heavy elements' by next to nothing, and Bi's in Bi₂Se₃ by over half.", "The remaining notes are on the crystal's structure and ground state.", "The gap in r²SCAN+rVV10 is typically 20 to 30% too narrow, by our tests."], "caution": "Some of these results are doubtful; see the notes after them.", "structure": {"cell": {"a": 15.666, "b": 7.738, "c": 10.247, "beta": 122.05}, "sites": [["Cs", "4i", 0.0901, 0, 0.3552], ["Cs", "4i", 0.3418, 0, 0.2109], ["Sn", "4i", 0.3381, 0, 0.7912], ["Se", "4i", 0.172, 0, 0.7657], ["Se", "4i", 0.3739, 0, 0.585], ["Se", "8j", 0.0827, 0.2373, 0.0241]], "relaxed_in": "r²SCAN+rVV10", "starting_structure": "a calculated one from the Open Quantum Materials Database"}, "values": {"sites": {"Cs1": {"Vzz_1e21_V_per_m2": 1.28, "asymmetry": 0.91, "Vzz_axis": "towards a neighbouring Se", "isotope": "133Cs", "quadrupole_coupling_size_MHz": 0.106, "highest_NQR_line_MHz": 0.021}, "Cs2": {"Vzz_1e21_V_per_m2": -1.55, "asymmetry": 0.78, "Vzz_axis": "along b (towards a neighbouring Se)", "isotope": "133Cs", "quadrupole_coupling_size_MHz": 0.128, "highest_NQR_line_MHz": 0.026}, "Sn": {"Vzz_1e21_V_per_m2": -14.0, "asymmetry": 0.31}, "Se1": {"Vzz_1e21_V_per_m2": 35.8, "asymmetry": 0.07}, "Se2": {"Vzz_1e21_V_per_m2": 40.2, "asymmetry": 0.02}, "Se3": {"Vzz_1e21_V_per_m2": 50.2, "asymmetry": 0.89}}}, "ground_state": {"method": "r²SCAN+rVV10", "program": "dft", "energy_above_hull_meV_per_atom": 10, "magnetic_order": "none"}, "notes_on_the_results": {"notes": ["Where the asymmetry is near 1, Vzz's sign and axis say little.", "The remaining notes are on the crystal's structure and ground state.", "Learned potentials relaxed some other structures of this formula and put them higher, and DFT didn't calculate them, so one may still be lower."]}, "run_times": {"this_property": ["r²SCAN+rVV10 single point with electric field gradients (14 atoms, 100 k-points): 19 s on 16 vCPUs (Intel Xeon)."]}}